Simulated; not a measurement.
{"formula": "NiScTeO6", "space_group": "P4_2nm", "property": "orbital make-up of the electronic states", "method": {"name": "r²SCAN+U (U = 2.4 eV on Ni), with Löwdin's projections of the states", "program": "our DFT code", "known_error": "In our tests on eleven compounds of Cr to Ni, VASP's U, which acts on other orbitals than our DFT code's, gave the d states 1 to 9 points more of the valence edge, in one made the lowest empty state another band's, and moved the d states' centre up by up to 0.4 eV and the anion's p down by up to 0.6 in the five where those were compared, while another choice of orbitals often changes a share by 10 to 60% of itself."}, "notes": ["Our DFT code projects the states on free atoms' orbitals, made orthogonal by Löwdin's method, and our own script averages over energy, so counts and shares are approximate.", "A shell's centre is the mean energy of the middle 80% of its filled states, over all its element's atoms, and its marks are the means around their 10% and 90% points. Its count includes its share of the bonds, so a formally empty shell has one too.", "What a shell has below the lowest energy that is counted, as in the 2s bands of N, O and F, is left out, so its count can be short.", "Energies are from the valence-band top, and states are counted down to −12 eV, or −17 for Te 5s. A shell may have gaps between its marks, so its centre is a mean and needn't be a level. Weight in a distant band can pull a mark far out, and the centre too.", "The U lowers the filled states of the shell that it acts on and raises the empty ones, so these figures depend on its size.", "The shares of the highest filled and the lowest empty state are means over any states that are degenerate with them. Those within 0.3 eV can differ, since a flatter band nearby can outweigh that state.", "The rest of the states lies in shells that aren't named, such as most elements' outer s, or in no orbital, as between the atoms. Most metals' empty p shells aren't projected on, so their neighbours' counts and shares take in part of that weight.", "The d shell of Sc is wide enough to take in part of the neighbours' states, so its weight in the filled states can be too high.", "These states are calculated without spin–orbit coupling, which would split Te 5p.", "The remaining notes are on the crystal's structure and ground state.", "In our tests on oxides, the gap in r²SCAN with a U missed measured ones by 0.5 eV on average, and was about as often too wide as too narrow.", "r²SCAN+U can choose the wrong magnetic order, or give one to a crystal that really has none."], "caution": "The crystal's structure or ground state is in some doubt; see the notes after the results.", "structure": {"cell": {"a": 4.691, "c": 9.043}, "sites": [["Ni", "2a", 0, 0, 0], ["Sc", "2a", 0, 0, 0.3303], ["Te", "2a", 0, 0, 0.6648], ["O", "4c", 0.1815, 0.1815, 0.8337], ["O", "4c", 0.1949, 0.1949, 0.5119], ["O", "4c", 0.2046, 0.2046, 0.1621]], "relaxed_in": "r²SCAN+U (U = 2.4 eV on Ni)", "starting_structure": "a calculated one from the Alexandria database"}, "values": {"filled_shells": {"Ni 3d": {"electrons_per_atom": 8.0, "centre_eV": -3.4, "lower_mark_eV": -5.4, "upper_mark_eV": -1.2}, "Sc 3d": {"electrons_per_atom": 1.1, "centre_eV": -3.14, "lower_mark_eV": -6.1, "upper_mark_eV": -1.1}, "Te 5s": {"electrons_per_atom": 0.7, "centre_eV": -9.76, "lower_mark_eV": -10.0, "upper_mark_eV": -8.0}, "Te 5p": {"electrons_per_atom": 1.2, "centre_eV": -5.73, "lower_mark_eV": -6.6, "upper_mark_eV": -3.3}, "O 2p": {"electrons_per_atom": 5.0, "centre_eV": -2.78, "lower_mark_eV": -6.0, "upper_mark_eV": -0.7}}, "shares_within_0.3_eV_of_the_valence_band_top_percent": {"O 2p": 94, "Ni 3d": 3, "Sc 3d": 1, "the rest": 1}, "shares_within_0.3_eV_of_the_conduction_band_bottom_percent": {"O 2p": 58, "Ni 3d": 35, "Sc 3d": 2, "Te 5p": 1, "the rest": 4}, "shares_of_the_highest_filled_state_percent": {"O 2p": 98, "Ni 3d": 1, "Sc 3d": 1}, "shares_of_the_lowest_empty_state_percent": {"O 2p": 55, "Ni 3d": 35, "Sc 3d": 3, "Te 5p": 1, "the rest": 5}}, "ground_state": {"method": "r²SCAN+U", "program": "our DFT code", "energy_above_hull_meV_per_atom": 93, "magnetic_order": "antiferromagnetic"}, "notes_on_the_results": {"notes": ["The remaining notes are on the crystal's structure and ground state.", "In its magnetic order, a distortion strains the crystal by up to 0.9% and shifts atoms by up to 0.05 Å, which is averaged out in the structure that is given.", "The electrons with a U may settle in several states, and this is the lowest that a search found in this cell.", "The ground state's band edges weren't searched for again with spin–orbit coupling, so its gap with that may be too wide."]}, "run_times": {"this_property": ["Our DFT code, r²SCAN+U single point with density of states (36 atoms, 72 k-points, 432-point k-mesh for the density of states, spin-polarised): 7.9 min on 16 vCPUs (AMD EPYC)."]}}